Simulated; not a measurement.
{"material": "amorphous B₆₃Si₃₇ at 2.404 g/cm³", "family": "covalent amorphous films", "design": {"base": "Si", "second": "B", "second_percent": 63, "third": null, "third_percent": 0, "fourth": null, "fourth_percent": 0, "packing": 101}, "nominal_atomic_percent": {"B": 63.0, "Si": 37.0}, "method": "One cell of this glass, which learned potentials quenched from the melt and DFT then relaxed. One cell's values scatter about the glass's. Springs hindered gas molecules from forming while it was hot, and where there is Si they also hinder any O from bonding to C or H. The density is an input. So fast a quench leaves far more dangling bonds than a real film has, and the composition may really crystallise or unmix. VASP then calculated the cells in r²SCAN+rVV10 at one k-point, without spin. A cell counts as relaxed if no force is over 0.15 eV/Å. A learned potential proposes how the ions follow a strain or a field, and directions in which it slides are pinned. That can leave one cell's modulus a fifth too high. The moduli are Voigt's averages, an upper bound. Neighbours are counted within 0.4 Å of the sum of their covalent radii but not across four-membered rings, and their means are over the atoms other than hydrogen. The mean bond length averages each kind of bond's median, and leaves out bonds to hydrogen. The formation energy is from the elements' crystals and molecules, whose runs had their own cutoff and k-meshes, with no correction. The electrons' responses are plain r²SCAN's. The spectrum is of independent electrons on a finer mesh, with the empty bands raised by HSE06's shift. The index is at 633 nm, from ε∞ in a finite field, with that spectrum's dispersion. A defect's absorption can pull a cell's index below √ε∞.", "check_against_measurements": {"summary": "Against measurements on deposited films, at their measured densities, this method's mean error, and its root-mean-square error in a change, were: Young's modulus 15% high and 31% (9 cases, and 4 with no value); index 31% high and 76% (10 cases, and 7 with no value); dielectric constant κ 4% low and 23% (13 cases, and 1 with no value). Over amorphous materials of all sorts, they were 1% high and 2% for 50 bond lengths, and 1% high and 13% for 53 coordination numbers. The index did no better than predicting no change. No formation energy or thermal conductivity was compared.", "properties": {"Young's modulus": {"bar": "missed, with an error in a change of 31%, against a bar of 22% and 143% for predicting no change", "least_change_taken_as_resolved": "37%"}, "dielectric constant κ": {"bar": "missed, with an error in a change of 23%, against a bar of 15% and 40% for predicting no change", "least_change_taken_as_resolved": "27%"}, "mean bond length": {"bar": "missed, with an error in a change of 2.7% among films, against a bar of 2% and 22% for predicting no change", "least_change_taken_as_resolved": "4%"}, "mean coordination number": {"bar": "missed, with an error in a change of 13% (15% among films), against a bar of 10% and 69% for predicting no change", "least_change_taken_as_resolved": "17%"}}, "failed": {"refractive index": "an error in a change of 76%, against a bar of 3.5% and 18% for predicting no change"}}, "atoms_in_the_cell": {"B": 62, "Si": 36}, "density_g_per_cm3": 2.404, "youngs_modulus_gpa": 202.11, "mean_coordination": 5.204, "mean_bond_length_angstrom": 1.966, "formation_energy_ev_per_atom": 0.276, "pressure_gpa": -1.526, "bulk_modulus_gpa": 123.06, "shear_modulus_gpa": 82.408, "failures": [], "structure_from_the_learned_potential": {"cubic_cell_side_angstrom": 10.511, "positions_angstrom": {"B": [[3.066, 0.035, 5.627], [0.248, 8.671, 7.492], [3.282, 7.334, 1.649], [0.99, 9.507, 1.337], [4.63, 4.82, 2.84], [0.09, 7.15, 6.444], [1.22, 10.075, 10.179], [3.945, 8.995, 1.563], [3.881, 4.272, 5.646], [6.475, 2.011, 2.69], [6.279, 4.774, 3.901], [8.588, 4.948, 9.491], [7.347, 0.62, 4.868], [5.622, 3.942, 5.471], [6.663, 6.577, 4.289], [4.011, 6.451, 2.942], [4.471, 7.72, 0.401], [5.044, 5.239, 6.551], [9.239, 8.416, 7.003], [5.891, 0.37, 5.638], [6.484, 5.467, 5.606], [0.375, 4.18, 6.089], [2.701, 10.231, 0.962], [0.219, 8.592, 10.503], [2.038, 1.259, 6.233], [8.201, 2.892, 7.149], [5.505, 0.851, 7.286], [5.221, 6.903, 5.729], [1.035, 8.614, 8.967], [4.568, 3.741, 4.149], [5.233, 7.452, 3.851], [3.322, 5.206, 4.175], [2.454, 7.551, 8.806], [7.441, 8.627, 0.89], [5.789, 6.156, 2.772], [9.967, 6.871, 4.822], [6.946, 0.492, 3.218], [7.476, 3.891, 8.463], [9.144, 9.095, 0.512], [6.937, 9.789, 2.105], [3.702, 7.093, 4.576], [4.674, 10.031, 6.419], [8.163, 2.203, 8.727], [9.724, 2.877, 6.251], [1.329, 4.482, 7.628], [8.066, 3.371, 10.029], [10.026, 9.92, 6.625], [7.856, 9.53, 9.859], [9.757, 5.649, 5.932], [9.622, 3.99, 10.465], [0.235, 5.594, 7.22], [2.379, 8.902, 2.219], [4.431, 10.499, 4.625], [3.6, 5.985, 5.859], [3.1, 6.74, 10.267], [9.917, 10.014, 1.922], [9.422, 2.278, 10.004], [1.14, 7.054, 9.88], [8.536, 8.908, 2.217], [4.114, 8.061, 9.21], [7.09, 0.952, 1.535], [4.33, 9.411, 10.459]], "Si": [[5.593, 4.867, 8.427], [6.114, 10.255, 0.204], [6.598, 2.902, 0.896], [4.567, 1.779, 3.518], [9.753, 4.186, 1.94], [0.638, 1.445, 9.378], [8.424, 9.518, 5.454], [1.062, 2.688, 2.653], [7.186, 6.318, 9.388], [8.822, 2.04, 4.652], [2.699, 8.881, 4.265], [2.145, 3.323, 9.024], [10.386, 0.811, 3.375], [8.102, 4.901, 6.692], [8.908, 0.77, 0.69], [0.956, 10.228, 5.252], [2.337, 3.215, 6.367], [8.385, 7.725, 3.92], [3.492, 0.833, 7.596], [2.116, 6.526, 7.117], [0.061, 6.107, 3.058], [7.726, 3.57, 3.169], [1.433, 4.483, 4.14], [3.731, 4.813, 9.882], [4.39, 3.614, 1.197], [3.028, 1.687, 1.715], [1.219, 7.341, 1.437], [5.185, 9.312, 3.128], [6.524, 2.292, 6.209], [5.307, 8.278, 7.3], [2.865, 9.718, 9.08], [0.084, 1.25, 7.1], [7.592, 8.336, 8.172], [6.276, 6.967, 0.941], [0.222, 5.284, 9.268], [6.97, 0.636, 8.704]]}}, "structure_relaxed_by_dft": {"cubic_cell_side_angstrom": 10.511, "positions_angstrom": {"B": [[3.018, 0.021, 5.583], [0.213, 8.697, 7.496], [3.269, 7.296, 1.629], [0.992, 9.513, 1.329], [4.653, 4.769, 2.859], [0.124, 7.199, 6.367], [1.228, 10.084, 10.173], [3.93, 8.981, 1.553], [3.953, 4.24, 5.707], [6.505, 2.016, 2.721], [6.294, 4.776, 3.884], [8.63, 4.943, 9.479], [7.321, 0.653, 4.927], [5.644, 3.903, 5.51], [6.645, 6.587, 4.331], [4.028, 6.413, 2.924], [4.465, 7.718, 0.413], [5.109, 5.178, 6.57], [9.196, 8.471, 7.06], [5.82, 0.395, 5.612], [6.541, 5.429, 5.582], [0.387, 4.185, 6.039], [2.705, 10.206, 0.926], [0.203, 8.571, 10.503], [2.009, 1.287, 6.191], [8.176, 2.83, 7.189], [5.462, 0.827, 7.294], [5.264, 6.861, 5.745], [1.014, 8.645, 8.966], [4.618, 3.715, 4.16], [5.201, 7.433, 3.797], [3.377, 5.184, 4.192], [2.458, 7.505, 8.802], [7.401, 8.647, 0.93], [5.787, 6.173, 2.78], [9.993, 6.947, 4.716], [7.016, 0.524, 3.259], [7.525, 3.935, 8.452], [9.132, 9.092, 0.551], [6.919, 9.785, 2.191], [3.721, 7.051, 4.592], [4.663, 9.986, 6.444], [8.115, 2.23, 8.778], [9.632, 2.964, 6.168], [1.364, 4.513, 7.558], [8.064, 3.408, 10.056], [10.004, 9.967, 6.624], [7.825, 9.562, 9.884], [9.816, 5.698, 5.832], [9.611, 3.969, 10.492], [0.231, 5.628, 7.163], [2.363, 8.859, 2.238], [4.41, 10.455, 4.617], [3.652, 5.959, 5.869], [3.086, 6.735, 10.297], [9.941, 10.027, 1.914], [9.371, 2.268, 9.995], [1.13, 7.077, 9.858], [8.522, 8.901, 2.257], [4.127, 8.062, 9.194], [7.106, 0.95, 1.569], [4.294, 9.419, 10.459]], "Si": [[5.623, 4.891, 8.449], [6.093, 10.238, 0.272], [6.625, 2.887, 0.911], [4.574, 1.77, 3.552], [9.859, 4.162, 1.927], [0.593, 1.466, 9.35], [8.381, 9.526, 5.489], [1.121, 2.654, 2.621], [7.22, 6.33, 9.459], [8.807, 2.031, 4.571], [2.67, 8.82, 4.304], [1.915, 3.532, 9.205], [10.379, 0.834, 3.338], [8.215, 4.801, 6.57], [8.922, 0.756, 0.694], [0.871, 10.286, 5.219], [2.308, 3.215, 6.191], [8.34, 7.77, 3.975], [3.452, 0.802, 7.552], [2.145, 6.495, 7.096], [0.153, 6.033, 3.112], [7.781, 3.622, 3.113], [1.5, 4.416, 4.121], [3.739, 4.825, 9.898], [4.433, 3.606, 1.176], [3.077, 1.667, 1.702], [1.196, 7.331, 1.438], [5.166, 9.288, 3.115], [6.526, 2.247, 6.213], [5.33, 8.246, 7.325], [2.853, 9.684, 9.03], [0.028, 1.318, 7.082], [7.57, 8.326, 8.232], [6.271, 6.971, 0.965], [0.183, 5.33, 9.256], [6.913, 0.68, 8.758]]}}, "run_times": ["melt and quenches on learned NEPs in LAMMPS, and an anneal on PET-MAD-S 1.6, 6 runs (98 to 102 atoms): 5,858 to 9,469 s each on 4 vCPUs (AMD EPYC).", "r²SCAN+rVV10 relaxation in VASP, 6 runs (98 to 102 atoms): 358 to 860 s each on 16 vCPUs (AMD EPYC, Intel Xeon).", "r²SCAN response to a field in VASP, 2 runs (98 to 99 atoms): 549 to 1,470 s each on 16 vCPUs (AMD EPYC, Intel Xeon).", "r²SCAN+rVV10 force constants in VASP, 2 runs (98 to 99 atoms): 445 to 570 s each on 16 vCPUs (AMD EPYC).", "r²SCAN+rVV10 elastic constants in VASP, 6 runs (98 to 102 atoms): 539 to 2,158 s each on 16 vCPUs (AMD EPYC, Intel Xeon).", "HSE06 levels in VASP, 4 runs (98 to 102 atoms): 39 to 63 s each on 16 vCPUs (AMD EPYC, Intel Xeon).", "r²SCAN optical spectrum in VASP, 4 runs (98 to 102 atoms): 217 to 292 s each on 16 vCPUs (AMD EPYC, Intel Xeon).", "r²SCAN response to a field in VASP, with no result, 2 runs: 24 to 44 s each on 16 vCPUs (AMD EPYC, Intel Xeon)."]}